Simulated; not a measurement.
{"formula": "CdAl2SeS3", "space_group": "P1", "property": "spin–orbit splittings at the band edges", "method": {"name": "r²SCAN with spin–orbit coupling", "program": "dft", "known_error": "In our tests on 11 semiconductors with no atom heavier than tellurium, r²SCAN's split-off energies were typically 5% under the measured ones (in Carrier and Wei, arXiv:cond-mat/0403409), while its gaps are usually too narrow, and its spin splittings have had only one test against measurement (Sakano et al., arXiv:1205.3005)."}, "notes": ["The bands, and so the gap, were made self-consistent with spin–orbit coupling, with no atom moved.", "Coordinates of k are in the reciprocal axes of the conventional cell.", "The remaining notes are on the crystal's structure and ground state.", "The gap in r²SCAN is typically 20 to 30% too narrow, by our tests."], "structure": {"cell": {"a": 5.623, "b": 5.688, "c": 6.467, "alpha": 115, "beta": 115.12, "gamma": 90.73}, "sites": [["Cd", "1a", 0, 0, 0], ["Al", "1a", 0.5072, 0.4924, 1.0004], ["Al", "1a", 0.7615, 0.2574, 0.5093], ["Se", "1a", 0.4109, 0.8642, 0.285], ["S", "1a", 0.1349, 0.1506, 0.7373], ["S", "1a", 0.6126, 0.5847, 0.7377], ["S", "1a", 0.8573, 0.3916, 0.2651]], "relaxed_in": "r²SCAN", "starting_structure": "a calculated one from the Open Quantum Materials Database"}, "values": {"r²SCAN_gap_without_the_coupling_eV": 3.06, "r²SCAN_gap_with_the_coupling_eV": 3.05, "valence_top_at": "near k = (0.52, −0.48, 0)", "conduction_bottom_at": "Γ", "valence_spin_splitting_meV": 7, "valence_spin_splitting_coefficient_α_eV_Å": 0.11, "conduction_spin_splitting_meV": 0, "conduction_spin_splitting_coefficient_α_eV_Å": 0.06}, "ground_state": {"method": "r²SCAN", "program": "dft", "energy_above_hull_meV_per_atom": 3, "magnetic_order": "none"}, "notes_on_the_results": {"notes": ["Without the coupling, neither edge is a threefold level that lies clear of the other bands, so no split-off energy is given.", "Spins at the valence edge: the band's two branches lie 7.0 meV apart. The edge lies 0.035 Å⁻¹ from the zone-boundary point k = (0.5, −0.5, 0), where time reversal makes them meet, and 1.5 meV higher than the band there. Near that point they part by 2αk, with a linear coefficient α of 0.11 eV Å roughly along [3 2 1] and next to nothing across it. The spins keep mostly to one axis, roughly along [0 2 1]. Their component along it makes up 95% of their squared length, with each direction of k weighted by its splitting squared. Rashba's pattern makes up 61% of the spins' squared length, with the same weights.", "Spins at the conduction edge: the band's two branches lie within 1 meV of each other. Near Γ they part by 2αk, with a linear coefficient α of 0.06 eV Å along [2 −3 −1], under 0.05 roughly along [3 2 2], and next to nothing at right angles to both. The spins circle round the point at right angles to k, in Rashba's pattern. Their component along any one axis makes up at most 67% of their squared length, with each direction of k weighted by its splitting squared. Rashba's pattern makes up 95% of the spins' squared length, with the same weights."]}, "run_times": {"this_property": ["r²SCAN+SOC single point with band energies (7 atoms, 4×4×4 k-mesh, with a search for the band edges over many further k-points): 28 s on 16 vCPUs (Intel Xeon)."]}}